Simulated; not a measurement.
{"formula": "RbLi2PuI6", "space_group": "R3", "property": "refractive index and optical absorption", "method": {"name": "r²SCAN+rVV10 by independent particles, moved to HSE06's gap, without excitons, local fields, phonons or spin–orbit coupling", "program": "dft", "known_error": "We have no test on magnets, and in our tests on 54 other crystals with direct gaps over 1.2 eV, it missed the refractive index measured below the gap by 3% on average."}, "notes": ["Spin–orbit coupling, which is left out, splits a partly filled f shell, and may change the gap and this spectrum markedly.", "The onsets share the error of HSE06's gap. We have no test on such magnets, and in our tests on four magnetic dioxides of actinides HSE06 missed the measured gap by 0.3 eV on average.", "Coordinates of k are in the reciprocal axes of the conventional cell.", "The remaining notes are on the crystal's structure and ground state.", "A partly filled 5f shell has several states in r²SCAN, and a calculation can end in one that is up to 0.1 eV per atom above the lowest, with another gap and another ranking of the magnetic orders.", "r²SCAN puts the filled 5f levels of plutonium too high and the empty ones too low, so the real gap may be much wider than r²SCAN's, as it was by 1.5 to 2 eV in our tests of three dioxides.", "With spin–orbit coupling a gap in r²SCAN+rVV10 is usually too narrow, so it needn't be nearer the real one than the gap without.", "r²SCAN+rVV10 can choose the wrong magnetic order, or give one to a crystal that really has none."], "caution": "Some of these results are doubtful; see the notes after them.", "structure": {"cell": {"a": 7.896, "c": 21.221}, "sites": [["Rb", "3a", 0, 0, 0], ["Li", "3a", 0, 0, 0.2055], ["Li", "3a", 0, 0, 0.7176], ["Pu", "3a", 0, 0, 0.5271], ["I", "9b", 0.0043, 0.3542, 0.4591], ["I", "9b", 0.0905, 0.7559, 0.2889]], "relaxed_in": "r²SCAN+rVV10", "starting_structure": "a calculated one from the Alexandria database"}, "values": {"refractive_index_at_long_wavelengths": 1.89, "electronic_permittivity": 3.57, "refractive_index_at_589_nm": 1.94, "birefringence_at_long_wavelengths": 0.009, "birefringence_at_589_nm": 0.009, "abbe_number": 23, "onset_of_direct_absorption_at_1_per_μm_eV": 3.13, "onset_above_band_gap_eV": 0.38, "onset_of_direct_absorption_at_10_per_μm_eV": 5.08, "direct_absorption_at_589_nm_per_μm": 0, "efficiency_of_an_ideal_solar_cell_0.5_μm_thick_by_direct_absorption_percent": 2.8}, "ground_state": {"method": "r²SCAN+rVV10", "program": "dft", "energy_above_hull_meV_per_atom": 50, "magnetic_order": "ferromagnetic", "kind_of_order_is_decided_in_this_method": false}, "notes_on_the_results": {"notes": ["Every transition is moved up by 1.76 eV, which makes the least direct gap 2.80 eV, as in HSE06. The band gap in HSE06 is 2.75 eV, and without phonons nothing is absorbed between the two.", "The transition across r²SCAN+rVV10's least direct gap, at the zone-boundary point k = (0, 0.5, 1), is forbidden or nearly so: its Kane energy 2|p|²/m is under 0.01 eV. No transition at that point up to 3.0 eV higher has a mean Kane energy of 1 eV.", "Direct absorption that is under 1 per μm, but can still matter in a thick piece, begins at the least direct gap of 2.80 eV.", "Some polarisation reaches 1 per μm at 3.11 eV, but from 3.36 to 3.53 eV none does, and only at 3.70 eV do they all. By axis, it is first reached at 3.12 eV across c and 3.54 eV along c. In between, the strongest absorption falls back to 0.04 per μm, at 3.46 eV.", "Up to 10 eV, the mean ε₂, smoothed by 0.1 eV, has peaks of 0.55 at 3.8 eV, 1.7 at 5.4 eV and 7.0 at 8.8 eV.", "Sunlight (AM1.5G) offers 3.6 mA/cm² above the band gap of 2.75 eV, of which a film 500 nm thick on a mirror, with no reflection at its front, absorbs 1.2 by direct transitions. With only the radiative loss of a perfect absorber with that gap, a film's efficiency would be 2.8%. That is as uncertain as the absorption near the edge.", "The shift exceeds the gap that it corrects, so the strength of the absorption near the edge is uncertain. Where that absorption is strong, the index is uncertain too, even at long wavelengths. In a magnet one shift for all transitions is crude, and those within an ion's own shell, which colour many such crystals, are missing. Its magnetic order, with its orbitals, has less symmetry than the given structure, and so adds to any difference between polarisations. Domains, or warmth, would average that part out. With Pu, spin–orbit coupling could lower the edge by anything from almost nothing to about 1.2 eV, and no value from this spectrum is corrected for that. If p, d or f levels of Pu and I form a band edge, spin–orbit coupling mixes them, which can brighten a weak or forbidden transition, though not one that parity forbids, and can shrink the spread between polarisations. r²SCAN+rVV10 misplaces the f levels of Pu, so the transitions from or to them are unreliable.", "The order of its spins splits polarisations that the given structure makes alike, so the spread of the onsets is unsure, and the birefringence may owe something to that order.", "A weaker band lies below the main absorption, and the onset at 1 per μm may be either's.", "The remaining notes are on the crystal's structure and ground state.", "The ground state's moments on plutonium are the spins alone, without the orbital moments that spin–orbit coupling brings. The real moments on plutonium, and their order, may be quite different, or they may vanish.", "The magnetic order is undecided, since the lowest states are too close to rank with confidence.", "A distortion to a lower symmetry strains the crystal by up to 0.3% and shifts atoms by up to 0.05 Å, which is averaged out in the structure that is given."]}, "run_times": {"this_property": ["HSE06 single point with band energies, 2 runs (10 atoms, 3×3×3 k-mesh, bands at 9 k-points, spin-polarised): 36 to 53 min each on 16 vCPUs (Intel Xeon).", "PBEsol+U single point, 2 runs (10 atoms, 8 k-points, spin-polarised): 19 s to 2.4 min each on 4 vCPUs (Intel Xeon).", "PBEsol+U search for the lowest filling of the orbitals (10 atoms, 8 k-points, spin-polarised, light settings): 3.4 min on 4 vCPUs (Intel Xeon).", "r²SCAN+rVV10 single point with independent-particle optics, 2 runs (10 atoms, 5×5×5 k-mesh, spin-polarised): 3.8 min (1 k-point for the optics, 30 empty bands) and 28 min (77 empty bands, k·p interpolation between the k-points) on 16 vCPUs.", "Together these used 33 vCPU-hours."]}}